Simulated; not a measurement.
{"formula": "Cs2Pd2ThTe4", "space_group": "C2/m", "property": "Bader charges", "method": {"name": "r²SCAN+rVV10, with Bader's analysis of the density", "program": "our DFT code", "known_error": "In our tests on over 100 crystals, our DFT code's and VASP's mean charges of an element differed by 0.01 e in the median, and by about 0.3 e at most, in perchlorates, where our DFT code's match a calculation with all the electrons."}, "notes": ["Sites are numbered by element in the order of the structure's list, and are given only where an element's atoms differ by 0.05 e or more.", "A Bader charge is not an oxidation state: in a salt it's usually smaller, and in an alloy it also counts how the atoms share the space.", "Our own script averages the atoms' charges, and gives any maximum of the density on a bond between two like atoms of a non-metal or metalloid to those atoms.", "Electrons between the atoms, as in an electride, count as an atom's unless the density has a maximum there.", "The values leave out spin–orbit coupling."], "structure": {"cell": {"a": 16.082, "b": 4.427, "c": 8.983, "beta": 107.02}, "sites": [["Cs", "4i", 0.1368, 0, 0.56], ["Pd", "4i", 0.3179, 0, 0.005], ["Th", "2a", 0, 0, 0], ["Te", "4i", 0.2013, 0, 0.1663], ["Te", "4i", 0.4821, 0, 0.2356]], "relaxed_in": "r²SCAN+rVV10", "starting_structure": "a calculated one from the Alexandria database"}, "values": {"mean_charges_e": {"Cs": 0.74, "Pd": -0.21, "Th": 2.0, "Te": -0.77}, "charges_of_unlike_sites_e": {"Te1": -0.49, "Te2": -1.04}, "mean_basin_volumes_Å3": {"Cs": 38.5, "Pd": 22.1, "Th": 23.4, "Te": 40.3}}, "ground_state": {"method": "r²SCAN+rVV10", "program": "our DFT code", "energy_above_hull_meV_per_atom": 50, "magnetic_order": "none"}, "run_times": {"this_property": ["Our DFT code, r²SCAN+rVV10 single point with Bader charges (9 atoms, 288 k-points): 33 s on 16 vCPUs (Intel Xeon)."]}}